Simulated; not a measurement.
{"material": "amorphous La₂Sr₂O₅ on GaN", "family": "amorphous insulators on GaN and silicon carbide", "design": {"channel": "GaN", "host": "Sr", "guest": "La", "share": 0.5, "nitrogen": 0}, "what": "one cell of amorphous La₂Sr₂O₅", "formula": "La22Sr22O55", "method": "Quenched from the melt with the learned potential PET-MAD, which also gave the vibrations, and relaxed with its cell in r²SCAN (our DFT code). The gap with vibrations is from one snapshot, so its difference from the gap at rest is noisy. A gap is at Γ. It passes over one filled level for every 20 anions, and up to as many empty ones that are spread over fewer than ten atoms. The optical permittivity is from r²SCAN in VASP.", "check_against_measurements": {"summary": "Barriers for holes were compared with 18 photoemission values from three groups, mostly of simple oxides on GaN. A change of insulator within one group's values was 0.63 eV off, against 1.03 eV for predicting no change, but among the metal oxides alone it was hardly better than predicting no change. Barriers for electrons failed the same check (1.6 eV off, no better than no change), and oxynitrides, the interface's own dipole and the other properties are unchecked.", "properties": {"barrier for holes": {"bar": "missed, with an error in a change of 0.63 eV, where 0.5 was allowed and predicting no change gives 1.03", "least_change_taken_as_resolved": "0.65 eV"}}, "failed": {"barrier for electrons": "an error in a change of 1.63 eV, against a bar of 0.50 and 1.60 for predicting no change"}}, "known_limit": "Against 12 measured cases on GaN and SiC, ten of this method's conduction edges were within about 0.8 eV, as often high as low. MgO's was about 3 eV too low, and that of an oxide of Al and Ti 1.5 eV too high. So a change in the barrier for electrons between insulators was no better than predicting none.", "caveats": ["By our own rule, a cell is partly crystallised if its cations' strongest Bragg peak is over half a perfect crystal's. Glassy ones have 0.15 to 0.4 of it, and some lie between.", "The hybrid's gaps of these glasses can miss those of real films by about 2 eV either way. Silica's is 9.9 eV against a measured 8.9 (Afanas'ev and Stesmans, 2000), and MgO's barriers on GaN are 2.3 eV for holes and 0.1 for electrons, against a measured 1.2 and 2.8 (Supardan and colleagues, 2019)."], "quench_ps": 13.8, "partly_crystallised": false, "density_g_cm3": 4.908, "optical_permittivity_zz": 3.534, "gap_ev": {"r2scan": 2.6, "hse06": 3.52, "dielectric_dependent_pbe0": 4.505, "dielectric_dependent_pbe0_with_vibrations": 4.307}, "cations": {"La": {"anions_around": 5.773, "median_bond_angstrom": 2.423}, "Sr": {"anions_around": 5.091, "median_bond_angstrom": 2.5}}, "largest_force_left_ev_angstrom": 0.124, "structure_from_learned_potential": {"lattice_angstrom": [[12.68, 0.0, 0.0], [0.0, 12.68, 0.0], [0.0, 0.0, 12.68]], "sites_fractional": [["O", 0.6276, 0.3328, 0.3705], ["La", 0.2772, 0.0038, 0.4347], ["La", 0.0147, 0.2918, 0.903], ["La", 0.3135, 0.2485, 0.2808], ["O", 0.5706, 0.2962, 0.9173], ["O", 0.275, 0.503, 0.083], ["Sr", 0.6819, 0.9359, 0.7025], ["La", 0.9486, 0.7663, 0.7543], ["La", 0.5022, 0.2245, 0.4772], ["Sr", 0.4833, 0.2601, 0.7519], ["O", 0.2771, 0.1887, 0.4498], ["O", 0.8091, 0.6935, 0.8744], ["La", 0.2291, 0.7169, 0.6535], ["Sr", 0.2586, 0.1247, 0.9445], ["O", 0.4651, 0.8302, 0.2853], ["O", 0.1463, 0.2048, 0.2086], ["O", 0.4961, 0.7785, 0.0455], ["O", 0.2811, 0.8693, 0.7514], ["La", 0.7299, 0.7382, 0.4971], ["O", 0.1501, 0.0522, 0.5582], ["Sr", 0.1174, 0.7687, 0.4342], ["La", 0.2913, 0.4739, 0.4708], ["O", 0.882, 0.3735, 0.8156], ["O", 0.4491, 0.038, 0.5206], ["O", 0.0777, 0.836, 0.619], ["Sr", 0.4439, 0.9503, 0.1357], ["O", 0.9022, 0.0924, 0.2211], ["Sr", 0.1585, 0.4696, 0.6964], ["O", 0.4532, 0.312, 0.1739], ["La", 0.8829, 0.2679, 0.1639], ["O", 0.975, 0.8848, 0.0955], ["O", 0.4142, 0.3641, 0.3917], ["Sr", 0.0029, 0.4624, 0.4541], ["O", 0.613, 0.6118, 0.3899], ["Sr", 0.666, 0.4551, 0.5279], ["O", 0.3751, 0.587, 0.3281], ["O", 0.0643, 0.1667, 0.7672], ["La", 0.4359, 0.7207, 0.4379], ["O", 0.8261, 0.1906, 0.9616], ["Sr", 0.8531, 0.5293, 0.7189], ["O", 0.5755, 0.0856, 0.7723], ["Sr", 0.1274, 0.4018, 0.1743], ["Sr", 0.0731, 0.2214, 0.4082], ["O", 0.0821, 0.34, 0.5779], ["Sr", 0.7907, 0.242, 0.4208], ["O", 0.314, 0.1241, 0.7622], ["La", 0.3756, 0.8006, 0.9027], ["O", 0.5761, 0.8196, 0.549], ["O", 0.0239, 0.9073, 0.8372], ["La", 0.1259, 0.8633, 0.9911], ["O", 0.6975, 0.613, 0.6314], ["O", 0.6163, 0.0418, 0.1049], ["Sr", 0.9167, 0.0226, 0.9409], ["O", 0.5867, 0.301, 0.6044], ["O", 0.051, 0.7073, 0.9372], ["O", 0.5386, 0.8217, 0.7996], ["O", 0.1083, 0.949, 0.352], ["O", 0.4174, 0.0877, 0.2799], ["O", 0.2858, 0.8206, 0.4885], ["La", 0.1772, 0.5765, 0.9368], ["O", 0.8315, 0.8488, 0.6092], ["O", 0.3813, 0.625, 0.5811], ["O", 0.0328, 0.6116, 0.7205], ["O", 0.1764, 0.3932, 0.3529], ["O", 0.3217, 0.3651, 0.6333], ["La", 0.6527, 0.1144, 0.9328], ["Sr", 0.5291, 0.6676, 0.692], ["La", 0.6677, 0.7947, 0.9414], ["Sr", 0.6167, 0.7214, 0.2185], ["O", 0.2964, 0.6404, 0.8141], ["La", 0.217, 0.2213, 0.6341], ["Sr", 0.9032, 0.6999, 0.0447], ["O", 0.9195, 0.1441, 0.509], ["La", 0.5311, 0.4633, 0.2918], ["O", 0.7434, 0.9532, 0.885], ["La", 0.5618, 0.9583, 0.3963], ["O", 0.0952, 0.0657, 0.0052], ["La", 0.5916, 0.196, 0.2119], ["Sr", 0.4308, 0.9826, 0.7005], ["O", 0.8453, 0.4139, 0.555], ["La", 0.366, 0.6512, 0.152], ["O", 0.6431, 0.1145, 0.3745], ["Sr", 0.7835, 0.9443, 0.1925], ["O", 0.7117, 0.3089, 0.1378], ["O", 0.7464, 0.7799, 0.102], ["O", 0.9752, 0.3859, 0.0602], ["O", 0.1501, 0.5957, 0.5106], ["Sr", 0.4483, 0.4131, 0.023], ["O", 0.5186, 0.554, 0.1292], ["O", 0.2537, 0.7291, 0.0311], ["O", 0.1554, 0.3984, 0.8711], ["La", 0.141, 0.9891, 0.7261], ["Sr", 0.9222, 0.2618, 0.6534], ["La", 0.0661, 0.0358, 0.1901], ["O", 0.7098, 0.8527, 0.3459], ["Sr", 0.7457, 0.3666, 0.9553], ["O", 0.9374, 0.3316, 0.3228], ["O", 0.3133, 0.9556, 0.9906], ["Sr", 0.9693, 0.9717, 0.5076]]}, "structure_after_r2scan": {"lattice_angstrom": [[12.217, 0.442, 0.956], [0.442, 12.713, -0.003], [0.956, -0.003, 12.865]], "sites_fractional": [["O", 0.73, 0.3816, 0.3397], ["La", 0.2826, 0.9867, 0.4305], ["La", 0.0174, 0.3134, 0.911], ["La", 0.3062, 0.1973, 0.251], ["O", 0.5403, 0.3077, 0.8932], ["O", 0.2946, 0.4884, 0.064], ["Sr", 0.72, 0.9554, 0.6922], ["La", 0.9636, 0.789, 0.8278], ["La", 0.4689, 0.2159, 0.4544], ["Sr", 0.471, 0.2807, 0.7264], ["O", 0.2759, 0.2153, 0.4387], ["O", 0.8059, 0.6818, 0.8586], ["La", 0.2471, 0.7672, 0.6852], ["Sr", 0.2875, 0.1362, 0.9746], ["O", 0.4594, 0.8377, 0.3189], ["O", 0.2015, 0.2367, 0.1198], ["O", 0.5001, 0.7719, 0.064], ["O", 0.2961, 0.9033, 0.7846], ["La", 0.7489, 0.7461, 0.485], ["O", 0.1544, 0.0616, 0.5563], ["Sr", 0.0691, 0.7153, 0.526], ["La", 0.2653, 0.4206, 0.4228], ["O", 0.8781, 0.4233, 0.8427], ["O", 0.4234, 0.0463, 0.5271], ["O", 0.0757, 0.8935, 0.7152], ["Sr", 0.4365, 0.9455, 0.1494], ["O", 0.8299, 0.1176, 0.148], ["Sr", 0.1407, 0.4728, 0.6752], ["O", 0.4534, 0.1533, 0.0729], ["La", 0.8348, 0.3007, 0.1952], ["O", 0.0042, 0.9278, 0.1917], ["O", 0.4456, 0.3153, 0.2957], ["Sr", 0.9776, 0.4252, 0.4506], ["O", 0.594, 0.6064, 0.3703], ["Sr", 0.6565, 0.4692, 0.5154], ["O", 0.3722, 0.5531, 0.3127], ["O", 0.0487, 0.1866, 0.7704], ["La", 0.4061, 0.6926, 0.4225], ["O", 0.775, 0.2059, 0.894], ["Sr", 0.8346, 0.5536, 0.7136], ["O", 0.5863, 0.1063, 0.7473], ["Sr", 0.1275, 0.4067, 0.1498], ["Sr", 0.0686, 0.1897, 0.4368], ["O", 0.0661, 0.3267, 0.5791], ["Sr", 0.7634, 0.2169, 0.4602], ["O", 0.3136, 0.1495, 0.7752], ["La", 0.3813, 0.8215, 0.9255], ["O", 0.6159, 0.8642, 0.5685], ["O", 0.0259, 0.9156, 0.9354], ["La", 0.1105, 0.8361, 0.0614], ["O", 0.6958, 0.6243, 0.612], ["O", 0.6465, 0.9827, 0.0796], ["Sr", 0.8775, 0.0625, 0.9627], ["O", 0.5772, 0.299, 0.5525], ["O", 0.0516, 0.6829, 0.9655], ["O", 0.5549, 0.8647, 0.8247], ["O", 0.1794, 0.067, 0.3029], ["O", 0.4449, 0.0655, 0.2953], ["O", 0.2355, 0.8108, 0.4937], ["La", 0.2178, 0.5779, 0.9247], ["O", 0.8862, 0.8103, 0.5613], ["O", 0.4074, 0.6847, 0.5918], ["O", 0.0898, 0.661, 0.7067], ["O", 0.1492, 0.3608, 0.3232], ["O", 0.3163, 0.3629, 0.5943], ["La", 0.6097, 0.132, 0.9115], ["Sr", 0.5371, 0.7163, 0.7004], ["La", 0.6821, 0.8193, 0.9547], ["Sr", 0.6257, 0.7259, 0.2185], ["O", 0.3443, 0.6785, 0.8216], ["La", 0.2099, 0.2134, 0.6351], ["Sr", 0.8852, 0.591, 0.0029], ["O", 0.8773, 0.1206, 0.5686], ["La", 0.57, 0.4486, 0.2687], ["O", 0.8026, 0.9289, 0.8495], ["La", 0.568, 0.9532, 0.4071], ["O", 0.0634, 0.1363, 0.9878], ["La", 0.614, 0.1396, 0.1861], ["Sr", 0.4457, 0.0011, 0.7024], ["O", 0.8222, 0.4053, 0.5796], ["La", 0.3862, 0.6221, 0.1361], ["O", 0.6412, 0.1173, 0.3673], ["Sr", 0.8143, 0.9157, 0.1825], ["O", 0.6561, 0.3096, 0.1298], ["O", 0.783, 0.7512, 0.0879], ["O", 0.9457, 0.4106, 0.08], ["O", 0.1124, 0.5394, 0.49], ["Sr", 0.4459, 0.3523, 0.0626], ["O", 0.5484, 0.5173, 0.1052], ["O", 0.2635, 0.7133, 0.0448], ["O", 0.1519, 0.424, 0.8583], ["La", 0.1356, 0.0243, 0.818], ["Sr", 0.8852, 0.2613, 0.6944], ["La", 0.0459, 0.1014, 0.1759], ["O", 0.7147, 0.8371, 0.3321], ["Sr", 0.7043, 0.3806, 0.9491], ["O", 0.9447, 0.2238, 0.3093], ["O", 0.2724, 0.9531, 0.032], ["Sr", 0.9917, 0.9692, 0.5768]]}, "run_times": ["r²SCAN and HSE06 on the channel's crystal in our DFT code (4 atoms): 11 s on 16 vCPUs (Intel Xeon).", "melt, quench and vibrations of the glass with PET-MAD, 6 runs (99 atoms): 923 to 1,396 s each on 4 vCPUs (AMD EPYC, Intel Xeon).", "r²SCAN relaxation of the glass in our DFT code, 6 runs (99 atoms): 155 to 805 s each on 16 vCPUs (AMD EPYC, Intel Xeon).", "levels of the glass in our DFT code, once with HSE06 and twice with dielectric-dependent PBE0, 6 runs (99 atoms): 366 to 593 s each on 16 vCPUs (AMD EPYC).", "melt and quench of the insulator on the channel with PET-MAD, 10 runs (276 atoms): 1,069 to 6,337 s each on 16 vCPUs (AMD EPYC).", "r²SCAN relaxation of the stack in our DFT code, 10 runs (366 atoms): 748 to 1,651 s each on 16 vCPUs (Intel Xeon)."]}